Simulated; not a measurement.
{"formula": "FeNi3", "space_group": "Pm-3m", "property": "relaxed structure and ground state", "method": {"name": "BLYP", "program": "dft", "in_general": "The crystal is relaxed with density functional theory in a plane-wave PAW code, using BLYP, a GGA functional, with spin. DFT starts from a learned potential's guess (PET-MAD or PET-OMat) where that lies near the starting structure, and from the starting structure too where the guess goes far. A few collinear magnetic orders are tried wherever a moment survives, and the relaxation keeps the starting symmetry unless such an order lowers it. All this is at 0 K, for perfectly ordered crystals, without zero-point energy, spin–orbit coupling, a Hubbard U or long-range dispersion forces."}, "structure": {"cell": {"a": 3.599}, "sites": [["Fe", "1a", 0, 0, 0], ["Ni", "3c", 0, 0.5, 0.5]], "relaxed_in": "BLYP", "starting_structure": "a measured one from the Crystallography Open Database", "before_relaxation": {"space_group": "Pm-3m", "cell": {"a": 3.545}, "sites": [["Fe", "1a", 0, 0, 0], ["Ni", "3c", 0, 0.5, 0.5]]}}, "values": {"volume_Å3_per_atom": 11.66, "density_g_per_cm3": 8.26, "formation_energy_eV_per_atom": -0.087, "band_gap_eV": 0.0, "magnetic_order": "ferromagnetic", "net_spin_moment_μB_per_formula_unit": 4.78, "largest_atomic_spin_moment_μB": 2.92}, "measured": ["Measured at an unlisted temperature: a = 3.545 Å (Ahmed and Bevan, Mineralogical Magazine, 1981; COD 9013941). The relaxed volume is 4.6% larger."], "notes_on_the_results": {"notes": ["Relaxed FeNi₃: space group Pm-3m, 4 atoms in the primitive cell, 11.66 Å³ per atom, 8.26 g/cm³", "Neighbours: Fe has 12 Ni at 2.55 Å [cuboctahedron]. Ni has 4 Fe at 2.55 Å and 8 Ni at 2.55 Å [cuboctahedron]. The shortest Fe–Fe distance is 3.60 Å.", "Formation energy: −0.087 eV per atom, from ferromagnetic bcc Fe (space group Im-3m) and ferromagnetic fcc Ni (space group Fm-3m).", "Magnetism: ferromagnetic, with a net moment of 4.78 μB per formula unit (μ₀M = 1.195 T). The moments within atomic spheres, whose radii are about 0.4 of each atom's shortest bond and so grow with it, are Fe 2.92, Ni 0.67 μB.", "This is the lowest state found from seven collinear starts. On the structure relaxed from parallel spins, rougher runs with fewer k-points give the states these energies in meV per Fe or Ni atom, by the share of Fe–Fe pairs that are opposed: parallel, 0; 1/6 at 3.60 Å, +34; 1/3 at 3.60 Å, +59; 2/3 at 3.60 Å, +65; all at 3.60 Å, +93. With each relaxed and with the full k-points, the best other state of short period lies 58 meV per Fe or Ni atom higher. An order that turns over less often, as with two layers up and two down, or unevenly, as with one spin in four, lies closer to parallel spins, at +34 meV per Fe or Ni atom in the rougher runs, but isn't counted as the best other state. The list leaves out the state without moments, which lies at +278.", "Band gap (BLYP): none, so it is a metal. The density of states at the Fermi level, averaged over about 0.1 eV, is 0.83 per eV per atom. Its spin polarisation is 61%, in favour of the minority spin."]}, "run_times": {"this_calculation": ["BLYP single point, 11 runs: from 3 s (4 atoms, 256 k-points, spin-polarised) to 21 s (16 atoms, 256 k-points, spin-polarised, light settings) on 4 vCPUs, summing to 74 s.", "BLYP relaxation, 2 runs (4 atoms, spin-polarised): 32 s (4,394 k-points, 4 steps) and 72 s (864 k-points, 6 steps) on 4 vCPUs (AMD EPYC).", "BLYP relaxation (8 atoms, 968 k-points, spin-polarised, 5 steps): 19 s on 16 vCPUs (AMD EPYC).", "BLYP single point with band energies (4 atoms, 4,394 k-points, bands at 176 k-points, spin-polarised): 19 s on 4 vCPUs (AMD EPYC).", "Together these used 18 vCPU-minutes."]}}